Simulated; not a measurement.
{"formula": "FePd9Al2", "space_group": "P4/mmm", "property": "Bader charges", "method": {"name": "r²SCAN, with Bader's analysis of the density", "program": "our DFT code", "known_error": "In our tests on over 100 crystals, our DFT code's and VASP's mean charges of an element differed by 0.01 e in the median, and by about 0.3 e at most, in perchlorates, where our DFT code's match a calculation with all the electrons."}, "notes": ["Sites are numbered by element in the order of the structure's list, and are given only where an element's atoms differ by 0.05 e or more.", "A Bader charge is not an oxidation state: in a salt it's usually smaller, and in an alloy it also counts how the atoms share the space.", "Our own script averages the atoms' charges, and gives any maximum of the density on a bond between two like atoms of a non-metal or metalloid to those atoms.", "Electrons between the atoms, as in an electride, count as an atom's unless the density has a maximum there.", "The remaining notes are on the crystal's structure and ground state.", "r²SCAN puts the magnetic metals Cr, Fe and Co too low in energy beside many of their compounds, so one that has been made can seem unstable, most of all where that element is among its competing phases.", "r²SCAN can give a metal moments that are too large, or that the real one lacks, and can choose the wrong order."], "structure": {"cell": {"a": 3.88, "c": 11.532}, "sites": [["Fe", "1a", 0, 0, 0], ["Pd", "1c", 0.5, 0.5, 0], ["Pd", "2e", 0, 0.5, 0.5], ["Pd", "2h", 0.5, 0.5, 0.3327], ["Pd", "4i", 0, 0.5, 0.1656], ["Al", "2g", 0, 0, 0.3341]], "relaxed_in": "r²SCAN", "starting_structure": "a calculated one, made by putting other elements into a structure from the Materials Project or the Crystallography Open Database and relaxing it with the learned potential PET-OMat"}, "values": {"mean_charges_e": {"Fe": 0.85, "Pd": -0.48, "Al": 1.74}, "charges_of_unlike_sites_e": {"Pd1": -0.28, "Pd2": -0.61, "Pd3": -0.57, "Pd4": -0.42}, "mean_basin_volumes_Å3": {"Fe": 10.8, "Pd": 16.5, "Al": 7.3}}, "ground_state": {"method": "r²SCAN", "program": "our DFT code", "energy_above_hull_meV_per_atom": 37, "magnetic_order": "antiferromagnetic"}, "run_times": {"this_property": ["Our DFT code, r²SCAN single point with Bader charges (24 atoms, 324 k-points, spin-polarised): 52 s on 16 vCPUs (AMD EPYC)."]}}